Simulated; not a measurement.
{"formula": "Mg2Cd2TeSe3", "space_group": "C2", "property": "surface energy and band edges", "of": {"face": "(0 0 1)", "terminations": ["half a plane of Se, with Cd at 0.71 Å beneath it as cut", "half a plane of Se, with Mg at 0.76 Å beneath it as cut"]}, "method": {"name": "r²SCAN+rVV10 on a slab, with HSE06 for the band edges that are marked so", "program": "dft", "known_error": "In our tests on ten faces, ionisation energies were on average 0.4 eV off in HSE06 and 0.8 in r²SCAN, and up to 1.1 and 1.7 too low (MgO), and seven faces' affinities 0.3 and 0.4 eV off on average, and up to 0.9 and 1.2; the surface energy is untested."}, "notes": ["The band edges are the crystal's own, and leave out the face's states in the gap, which either side may hold.", "The cut leaves half of one plane on each side, and a face that ends in a whole plane can have very different values.", "The cut breaks 4.8 Cd–Se (2.65 to 2.67 Å), 2.4 Mg–Se (2.57 Å) and 2.4 Mg–Te (2.76 Å) bonds per nm², for the two new faces together.", "The slab's two sides differ, so its energy and stress are their means, and any pair of numbers is in the order of the terminations.", "The slab is bare and stoichiometric. A learned potential (PET-OMat) chose its cut and starting positions, from which r²SCAN+rVV10 relaxed it, with its middle held. A reconstruction may have been missed.", "The remaining notes are on the crystal's structure and ground state.", "The gap in r²SCAN+rVV10 is typically 20 to 30% too narrow, by our tests.", "With spin–orbit coupling a gap in r²SCAN+rVV10 is usually too narrow, so it needn't be nearer the real one than the gap without."], "caution": "Some of these results are doubtful; see the notes after them.", "values": {"mean_surface_energy_J_per_m2": 0.64, "ionisation_energy_eV": [6.67, 6.42], "electron_affinity_eV": [4.71, 4.45], "ionisation_energy_hse06_eV": [6.96, 6.7], "electron_affinity_hse06_eV": [4.58, 4.32], "filled_surface_states_above_valence_top_eV": 1.32, "mean_tensile_surface_stress_averaged_over_directions_N_per_m": 0.2, "outer_atoms_move_out_from_slab_middle_A": [{"Se": 0.16}, {"Se": -0.05}]}, "structure": {"cell": {"a": 13.672, "b": 6.128, "c": 6.129, "beta": 116.44}, "sites": [["Mg", "4c", 0.132, 0, 0.3975], ["Cd", "4c", 0.128, 0.4753, 0.8691], ["Te", "2a", 0, 0.7496, 0], ["Se", "2b", 0, 0.2245, 0.5], ["Se", "4c", 0.25, 0.2359, 0.2595]], "relaxed_in": "r²SCAN+rVV10", "starting_structure": "a calculated one from the Open Quantum Materials Database", "slab": {"atoms": 64, "thickness_A": 22.0, "surface_cell": {"a": 7.49, "b": 11.46, "gamma": 77.5}}}, "ground_state": {"method": "r²SCAN+rVV10", "program": "dft", "energy_above_hull_meV_per_atom": 49, "magnetic_order": "none"}, "notes_on_the_results": {"notes": ["Relaxing forms new Mg–Se bonds of 2.51 Å in place of severed ones.", "It moves Mg atoms by up to 2.7 Å, so the values are of a face that has rearranged, and may no longer end as it was cut.", "The values leave out spin–orbit coupling, which takes the crystal's gap from 1.97 to 1.82 eV, and can move both band edges.", "Another cut of this face gives 0.67 J/m², as the mean of its two sides.", "Another cut of this face gives 0.73 J/m²."]}, "run_times": {"this_property": ["The learned potential PET-OMat, first guess at the structure, which DFT may not use (8 atoms): 14 s on 4 vCPUs (Intel Xeon).", "The learned potential PET-OMat, screening and relaxations of candidate slabs, 4 runs (at most 128 atoms): from 41 s (1 face) to 3.5 min (15 faces) on 16 vCPUs, summing to 7.2 min.", "r²SCAN+rVV10 relaxation in a fixed cell, 10 runs (cell with vacuum): from 27 s (40 atoms, 3 k-points, 4 steps) to 2.8 min (64 atoms, 6 k-points, 7 steps) on 16 vCPUs, summing to 11 min.", "r²SCAN+rVV10 single point, 23 runs: from 13 s (16 atoms, 30 k-points) to 4.2 min (64 atoms, 40 k-points, cell with vacuum) on 16 vCPUs, summing to 29 min.", "r²SCAN+rVV10 single point, 5 runs: from 11 s (8 atoms, 54 k-points) to 56 s (40 atoms, 2 k-points, cell with vacuum) on 4 vCPUs, summing to 2.6 min.", "r²SCAN+rVV10 single point with band energies, 5 runs (64 atoms, cell with vacuum): from 2.1 min (8 k-points, bands at 14 k-points) to 7.4 min (6 k-points, bands at 17 k-points) on 16 vCPUs, summing to 22 min.", "r²SCAN+rVV10 single point with band energies, 2 runs (8 atoms, bands at 1 k-point): 15 s (32 k-points) and 19 s (48 k-points) on 4 vCPUs (Intel Xeon).", "HSE06 single point (8 atoms, 48 k-points): 17 s on 16 vCPUs (Intel Xeon).", "HSE06 single point, 5 runs (cell with vacuum): from 87 s (40 atoms, 2 k-points) to 16 min (48 atoms, 6 k-points) on 16 vCPUs, summing to 27 min.", "Together these used 26 vCPU-hours.", "These runs were for 7 cuts of its faces together."]}}